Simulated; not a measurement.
{"formula": "CuClF4", "space_group": "P2/c", "property": "refractive index and optical absorption", "method": {"name": "r²SCAN+rVV10 by independent particles, moved to HSE06's gap, without excitons, local fields, phonons or spin–orbit coupling", "program": "dft", "known_error": "We have no test on magnets, and in our tests on 54 other crystals with direct gaps over 1.2 eV, it missed the refractive index measured below the gap by 3% on average."}, "notes": ["The onsets share the error of HSE06's gap. In our tests on 44 magnetic insulators of 3d metals, HSE06 missed the measured gap, mostly an edge of absorption, by 0.7 eV on average, and was usually too wide.", "The remaining notes are on the crystal's structure and ground state.", "Without a U, the gap in r²SCAN+rVV10 of a compound with moments on an open d shell can be several times too narrow.", "r²SCAN+rVV10 can choose the wrong magnetic order, or give one to a crystal that really has none."], "caution": "Some of these results are doubtful; see the notes after them.", "structure": {"cell": {"a": 6.152, "b": 5.967, "c": 5.025, "beta": 110.21}, "sites": [["Cu", "2e", 0, 0.1181, 0.25], ["Cl", "2f", 0.5, 0.3264, 0.25], ["F", "4g", 0.1795, 0.1029, 0.64], ["F", "4g", 0.1844, 0.3508, 0.1736]], "relaxed_in": "r²SCAN+rVV10", "starting_structure": "a calculated one from the Alexandria database"}, "values": {"refractive_index_at_long_wavelengths": 2.32, "electronic_permittivity": 5.61, "refractive_index_at_589_nm": 0.85, "refractive_index_at_589_nm_by_polarisation": {"at 29° from c": 0.24, "along b": 0.19, "at 49° from a": 2.1}, "birefringence_at_long_wavelengths": 1.118, "birefringence_at_589_nm": 1.909, "abbe_number": null, "onset_of_direct_absorption_at_1_per_μm_eV": 1.46, "onset_above_band_gap_eV": 0.0, "onset_of_direct_absorption_at_10_per_μm_eV": 1.46, "direct_absorption_at_589_nm_per_μm": 12, "efficiency_of_an_ideal_solar_cell_0.5_μm_thick_by_direct_absorption_percent": 32.4}, "ground_state": {"method": "r²SCAN+rVV10", "program": "dft", "energy_above_hull_meV_per_atom": 88, "magnetic_order": "antiferromagnetic"}, "notes_on_the_results": {"notes": ["Every transition is moved up by 0.80 eV, which makes the least direct gap 1.46 eV, as in HSE06. That is also its band gap.", "The transition across r²SCAN+rVV10's least direct gap is weak: its Kane energy 2|p|²/m is 0.04 eV, as a mean over polarisations. Several states lie at each end, and the Kane energy is summed over those at one end. No transition at that point up to 3.0 eV higher has a mean Kane energy of 1 eV. But absorption is strong just above that gap, so the transition across the least direct gap doesn't describe the edge.", "Up to 8 eV, the mean ε₂, smoothed by 0.1 eV, has 6 peaks, of which the lowest in energy and the most prominent are 13 at 1.6 eV, 3.8 at 2.3 eV, 3.4 at 4.3 eV and 3.9 at 7.4 eV.", "Light of 589 nm lies above the direct gap, so the index there is the real part of a complex one, which we haven't tested and which can change fast with the wavelength. The mean index doesn't rise from 656 nm to 486, where it is 1.81 and 0.99, so it has no Abbe number.", "The mean indices, the absorption, its onsets and the efficiency are from n and k averaged over the three principal polarisations, whose permittivities are the eigenvalues of the complex tensor. The electronic permittivity is the mean of those eigenvalues in the static limit, and so needn't be the mean index squared. At 589 nm the three polarisations have indices of 0.19, 0.24 and 2.10, and coefficients 4πk/λ of 12, 24 and 0.43 per μm. Where the polarisations differ much, a real film or powder can be far from their mean, depending on its grains' size and orientation. For the second polarisation, ε₁ is negative, and a flat face would reflect 65% of the light, so the coefficient says how fast light dies away inside the crystal, and not how much of a beam is absorbed. Strong transitions at lower photon energies push at least one polarisation's ε₁ near or below zero there. Local fields and those transitions' lifetimes would move and weaken that resonance, so the values at this wavelength are only rough.", "Sunlight (AM1.5G) offers 30.5 mA/cm² above the band gap of 1.46 eV, of which a film 500 nm thick on a mirror, with no reflection at its front, absorbs 30.3. With only the radiative loss of a perfect absorber with that gap, a film's efficiency would be 32.4%. That is as uncertain as the absorption near the edge.", "The shift exceeds the gap that it corrects, so the strength of the absorption near the edge is uncertain. Where that absorption is strong, the index is uncertain too, even at long wavelengths. In a magnet one shift for all transitions is crude, and those within an ion's own shell, which colour many such crystals, are missing. Local fields would lower the index and the absorption most for light polarised perpendicular to its layers. In our tests on four layered semiconductors, that index less the one within the layers was 0.2 to 0.6 too high, so a large birefringence may be half the real one, and a small one many times too small or of the wrong sign.", "The remaining notes are on the crystal's structure and ground state.", "The crystal's relaxation began in space group P-1 with 12 atoms in the primitive cell, and ended within 0.03 Å of the higher symmetry of space group P2/c."]}, "run_times": {"this_property": ["HSE06 single point with band energies (24 atoms, 24 k-points, bands at 11 k-points, spin-polarised): 2.1 min on 16 vCPUs (Intel Xeon).", "r²SCAN+rVV10 single point with independent-particle optics (24 atoms, 120 k-points, 60-point k-mesh for the optics, 182 bands, k·p interpolation between the k-points, spin-polarised): 58 s on 16 vCPUs (Intel Xeon).", "r²SCAN+rVV10 single point with independent-particle optics (24 atoms, 120 k-points, 1 k-point for the optics, 32 empty bands, spin-polarised): 2.3 min on 16 vCPUs (Intel Xeon).", "Together these used 86 vCPU-minutes."]}}